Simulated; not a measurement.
{"formula": "CoRh2O4", "space_group": "Fd-3m", "property": "vacancy", "of": {"defect": "O vacancy", "charge": 0}, "method": {"name": "r²SCAN+U (U = 2.3 eV on Co) supercell, relaxed in a fixed cell", "program": "dft", "known_error": ""}, "notes": ["It is in an antiferromagnetic supercell of 84 atoms that repeats every 10.4 Å.", "With a U, the energy of elemental O has a shift that is fitted to measured formation enthalpies.", "In the compound the chemical potential of O is at most its element's, and wherever it is lower, the vacancy costs less by as much.", "Only the neutral defect was calculated, though in a crystal with a gap a charged one may cost less.", "The remaining notes are on the crystal's structure and ground state.", "In our tests on oxides, the gap in r²SCAN with a U missed measured ones by 0.5 eV on average, and was about as often too wide as too narrow.", "r²SCAN+U can choose the wrong magnetic order, or give one to a crystal that really has none."], "caution": "Some of these results are doubtful; see the notes after them.", "structure": {"origin_choice": 2, "cell": {"a": 8.528}, "sites": [["Co", "8a", 0.125, 0.125, 0.125], ["Rh", "16d", 0.5, 0.5, 0.5], ["O", "32e", 0.26, 0.26, 0.26]], "relaxed_in": "r²SCAN+U (U = 2.3 eV on Co)", "starting_structure": "a calculated one from the Materials Project"}, "values": {"formation_energy_with_its_atom_put_in_its_element_eV": 3.53, "element_as": "O₂'s fitted energy", "change_of_net_moment_muB": 0.0}, "ground_state": {"method": "r²SCAN+U", "program": "dft", "energy_above_hull_meV_per_atom": 0, "magnetic_order": "antiferromagnetic"}, "notes_on_the_results": {"notes": ["Relaxing moves the nearest atoms: 1 Co by 0.12 Å inwards; 3 Rh by 0.09 Å inwards.", "The crystal's gap in r²SCAN+U is 1.28 eV, and the vacancy leaves no level deep in it, and no free electrons or holes. Its filled levels lie in the valence band or near it, so any electrons that it frees lie that low, which doesn't rule out a deep donor.", "Taken as a simple anion's, the vacancy frees two electrons. A U can hold them on single atoms, so relaxations were started with them on chosen atoms, and with none chosen. In the lowest, no single atom with a U takes up much of them. Every start ended in that state. Other placements may be lower.", "A learned potential (PET-OMat) gave DFT its first guess, and found no other low minimum by pushing the atoms around this vacancy."]}, "run_times": {"this_property": ["The learned potential PET-OMat, relaxations of a supercell with a vacancy (83 atoms, 1 defect position): 51 s on 16 vCPUs (AMD EPYC).", "r²SCAN+U relaxation in a fixed cell, 4 runs (6 k-points, spin-polarised): from 68 s (84 atoms, 4 steps) to 1.8 min (83 atoms, 6 steps) on 16 vCPUs (Intel Xeon), summing to 5.6 min.", "r²SCAN+U single point, 2 runs (14 atoms, spin-polarised): 20 s (36 k-points) and 53 s (162 k-points) on 4 vCPUs (Intel Xeon).", "r²SCAN+U single point (83 atoms, 3×3×3 k-mesh, spin-polarised): 2.5 min on 16 vCPUs (Intel Xeon).", "Together these used 2.5 vCPU-hours.", "Its runs, timed or not, include those on the perfect crystal, but not any shared ones behind its element's energy."]}}